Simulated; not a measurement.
{"title": "BH₃(g) → BH₂* + H*, at the two atoms of one dimer (bare Si and bare Si) on Si(001)-2×1, with one Ge atom just under the site", "sort": "dissociative adsorption", "process": "epitaxy on Si from the vapour, or its doping, pretreatment or contamination", "equation": "BH₃(g) → BH₂* + H*", "surface": "Si(001)-2×1, with one Ge atom just under the site: rows of dimers, eight to a cell. It is clean. The site is the two atoms of one dimer (Si and Si), which are bare. In the equation, * marks a group on the surface.", "molecules": ["borane"], "series": [{"series": "dissociative adsorption, as a guest atom changes (reaction: BH₃(g) → BH₂* + H*; crystal: Si; face: (001)-2×1; cover of the other sites: none; at the two atoms of one dimer (bare Si and bare Si))", "what_changes": "a guest atom", "here": "with one Ge atom just under the site"}, {"series": "dissociative adsorption, as the reaction changes (crystal: Si; face: (001)-2×1; cover of the other sites: none; a guest atom: with one Ge atom just under the site; at the two atoms of one dimer (bare Si and bare Si))", "what_changes": "the reaction", "here": "BH₃(g) → BH₂* + H*"}], "method": {"slab": "The slab has 7 atomic layers, and was built at the bulk's r²SCAN+rVV10 lattice constants. Its lowest two layers are held, as is the underside's ending of H. The top's reconstruction and cover were chosen, and weren't tested against others. For this record DFT relaxed all but the 64 held atoms of the slab's 144 (GeSi₁₁₁H₃₂), in a periodic cell of 15.37 by 15.37 Å at 90° (2.36 nm²) that is 25 Å high.", "dft": "Plane-wave PAW DFT in our DFT code, with a cutoff of 510 eV (around which the plane waves fade out), the single k-point (0.25, 0.25), Gaussian smearing of 0.02 eV and a dipole correction. Each gas is one molecule in a box, at the same cutoff. Structures were converged on r²SCAN+rVV10's own forces, to 0.03 eV/Å unless a doubt says otherwise, by our optimiser, in which a learned potential only chooses the next point. Each energy is then a single point with a search for lower electronic states, magnetic ones included. The values in HSE06-D3(BJ), rev-vdW-DF2 and RPBE are such single points on r²SCAN+rVV10's structures, and not those methods' own minima or saddles. RPBE has no dispersion term, so can put a state that dispersion binds, as it does a large adsorbed molecule, far too high.", "search": "Paths were searched with the potential PET-MAD (PET-MAD-S 1.6, learned from r²SCAN without spin), with D3(BJ) added. From 2 choices of reacting atoms it relaxed 218 poses with the bonds half made, tried to climb from 28 of them to saddles, and drove the bonds from 20 other starts, and found 21 paths, repeats included. Some of those tries were on this slab with its other bare atoms of group IV capped by H, since the potential can let them catch the fragments. A saddle from there was only a first guess on the bare slab. 3 of the lowest paths were then tried in DFT. The record gives one that runs downhill from the gas if there is one, and otherwise the lowest, preferring those without side reactions. Each saddle has a negative curvature in DFT, and was followed down on both sides. A lower path, or another reaction altogether, may exist. Any barrier between the gas and the path's start wasn't searched for in DFT.", "zero_point_terms": "They are harmonic, from the vibrations of 10 atoms at and around the reacting bonds, with all the others held. Each is for r²SCAN+rVV10's own states, and needn't suit a method whose value is between others.", "warnings": "The optimiser's points go through the program's interface for dynamics, which can warn of a trajectory's energy whenever the search jumps to an unrelated structure. A real change of electronic state at a given structure shows against its single point, and is then listed as a doubt."}, "known_errors": ["This sort of step missed our check against measurements. Against 3 measured activation energies of hydrides' and HCl's sticking on Si(001) and Ge(001), with zero-point terms added and the lowest of our mechanisms for each, r²SCAN+rVV10 was off by 0.33 eV on average (98% of their mean size), and too low in each. On the same structures the error was 0.26 eV (77%) in HSE06-D3(BJ), 0.21 eV (62%) in rev-vdW-DF2, 0.19 eV (57%) in RPBE. An apparent activation energy of sticking is only a rough measure of the saddle's energy from the gas.", "In 94 random steps of this kind, a second search with two to four times the tries found a path more than 0.1 eV lower, or one with no barrier, in 6, where barriers averaged 1.0 eV. Six slower ones hadn't ended, and neither search can find a mechanism that wasn't among its routes.", "On our structures, mostly of non-metals, VASP's single points repeated 133 of r²SCAN+rVV10's barriers to 0.008 eV on average (1% of their mean size), and 159 reaction energies to 0.012 eV (1%). A finer k-mesh moved such values by under 0.01 eV on average (under 1%), and by 0.17 eV at most.", "Energies are electronic ones, extrapolated to no smearing, with no zero-point, thermal or entropy terms and no spin–orbit coupling. They hold for this slab and coverage, and the slab's size wasn't varied for this case."], "doubts": ["Some of these results are doubtful; see the notes after them."], "reacting_bonds": {"site_and_mechanism": "BH₂ goes to a surface Si atom and H to the other", "bonds_to_form": ["B145–Si11", "H146–Si12"], "bonds_to_break": ["B145–H146"]}, "outcome": "One saddle was found on the path.", "values": [{"quantity": "barrier", "definition": "The energy of the saddle less that of the path's start.", "eV": {"r²SCAN+rVV10": 0.07, "HSE06-D3(BJ)": 0.07, "rev-vdW-DF2": 0.06, "RPBE": 0.07}, "agreement": "The slab's 3 methods with dispersion span 0.01 eV.", "zero_point_term_to_add_eV": {"r²SCAN+rVV10": -0.04}}, {"quantity": "saddle's energy from the gas", "definition": "The energy of the saddle less that of the reactants apart. It's negative where the saddle lies below the gas's level.", "eV": {"r²SCAN+rVV10": -2.13, "HSE06-D3(BJ)": -2.07, "rev-vdW-DF2": -1.88, "RPBE": -1.56}, "agreement": "The slab's 3 methods with dispersion agree on the sign, and span 0.25 eV, or 12% of r²SCAN+rVV10's value. RPBE, without dispersion, has the same sign as r²SCAN+rVV10.", "zero_point_term_to_add_eV": {"r²SCAN+rVV10": 0.06}}, {"quantity": "reverse barrier", "definition": "The energy of the saddle less that of the path's end.", "eV": {"r²SCAN+rVV10": 0.04, "HSE06-D3(BJ)": 0.02, "rev-vdW-DF2": 0.04, "RPBE": 0.05}, "agreement": "The slab's 3 methods with dispersion span 0.02 eV.", "zero_point_term_to_add_eV": {"r²SCAN+rVV10": -0.01}}, {"quantity": "adsorption energy", "definition": "The energy of the path's start less that of the reactants apart. It's negative where the gas binds. In that state Si11–B145 formed already, though none of the step's bonds has parted. Only places near the reacting sites were searched.", "eV": {"r²SCAN+rVV10": -2.19, "HSE06-D3(BJ)": -2.14, "rev-vdW-DF2": -1.94, "RPBE": -1.62}, "agreement": "The slab's 3 methods with dispersion agree on the sign, and span 0.25 eV, or 11% of r²SCAN+rVV10's value. RPBE, without dispersion, has the same sign as r²SCAN+rVV10.", "zero_point_term_to_add_eV": {"r²SCAN+rVV10": 0.1}}, {"quantity": "reaction energy", "definition": "The energy of the path's end less that of the reactants apart. It's negative where the step releases energy. The product is the minimum in which this path ends, and may not be the lowest.", "eV": {"r²SCAN+rVV10": -2.16, "HSE06-D3(BJ)": -2.09, "rev-vdW-DF2": -1.92, "RPBE": -1.61}, "agreement": "The slab's 3 methods with dispersion agree on the sign, and span 0.24 eV, or 11% of r²SCAN+rVV10's value. RPBE, without dispersion, has the same sign as r²SCAN+rVV10.", "zero_point_term_to_add_eV": {"r²SCAN+rVV10": 0.07}}, {"quantity": "reaction energy to the lowest product found", "definition": "The same equation's energy, to the lowest product of a separate search over sites and conformers, which was built by rule and relaxed by DFT. No path to that product was calculated. This case's series take this value. Its route or site, before it relaxed: BH₂ goes to a surface Si atom and H to the other. In it Si11 is bonded to B145, Si12, Ge23 and Si27; Si12 is bonded to H146, Si28, Si24 and Si11; B145 is bonded to H147, H148, Si11, Si27 and Si15; H146 is bonded to Si12.", "eV": {"r²SCAN+rVV10": -2.51, "HSE06-D3(BJ)": -2.4, "rev-vdW-DF2": -2.27, "RPBE": -1.87}, "agreement": "The slab's 3 methods with dispersion agree on the sign, and span 0.24 eV, or 10% of r²SCAN+rVV10's value. RPBE, without dispersion, has the same sign as r²SCAN+rVV10."}], "rate_constants": {"about": "log₁₀ of rates in s⁻¹ over one saddle at one site, by harmonic transition-state theory. Each takes its method's energies, and r²SCAN+rVV10's quantum vibrations of the atoms that the zero-point terms cover, with those under 50 cm⁻¹ raised to that. The spread is that of the methods with dispersion. It isn't the whole error, since tunnelling, other paths, anharmonic motion and the other atoms' entropy are left out. None is given where a barrier is too low for the theory, or from a molecule that the method binds by under 3kT. They haven't been checked against measurements, and aren't rates of growth or etching.", "tables": [{"of": "Backwards from the path's end over the saddle.", "rates": [{"celsius": 400, "log10_per_second": {"r²SCAN+rVV10": null, "HSE06-D3(BJ)": null, "rev-vdW-DF2": 12.2, "RPBE": 12.1}}, {"celsius": 600, "log10_per_second": {"r²SCAN+rVV10": null, "HSE06-D3(BJ)": null, "rev-vdW-DF2": 12.3, "RPBE": 12.2}}, {"celsius": 800, "log10_per_second": {"r²SCAN+rVV10": null, "HSE06-D3(BJ)": null, "rev-vdW-DF2": 12.3, "RPBE": 12.3}}, {"celsius": 1000, "log10_per_second": {"r²SCAN+rVV10": null, "HSE06-D3(BJ)": null, "rev-vdW-DF2": 12.3, "RPBE": 12.3}}]}]}, "notes": ["HSE06-D3(BJ)'s values are less sure, since the program warned of the surface before the step, the path's start, the saddle and the path's end (dispersion reference change)."], "states": {"about": "All of these are r²SCAN+rVV10's, unless a key names another method. An atom's number is its place in the cell, and a bonded neighbour is any atom within about 1.3 times the sum of the covalent radii, which at a saddle can be a mere contact. Energies count from the surface before the step, with any arriving gas far away. An imaginary wavenumber is from DFT's curvature along a direction that the optimiser's model gave, so its size is a lower limit. Stiff vibrations are the harmonic ones above 1300 cm⁻¹, of the atoms around the reacting bonds alone. Bader's charges are left out where their basins were doubtful, and on a slab with covalent bonds between like atoms, where their signs can mislead. Löwdin's are on another scale, and are too positive by the electrons that their orbitals miss, as their mean shows. A slab's gap and edges are those of the whole thin slab at its k-points, surface states and underside included, so they aren't the material's own. Those points omit Γ, so they can overstate even the slab's gap, and serve only to compare states. Where a molecule has no bound empty level, its LUMO is a state of its box. The dipole is the whole cell's, and is positive where its positive end is on top.", "in_order": [{"state": "the surface before the step", "is": "a minimum", "bonded_neighbours_Å": {"Si11": "Si12 2.34, Si27 2.39, Ge23 2.44", "Si12": "Si28 2.33, Si24 2.34, Si11 2.34"}, "loewdin_charges_e": {"Si11": -0.09, "Si12": 0.24, "mean of all atoms": 0.04}, "gap_eV": {"r²SCAN+rVV10": 0.59, "HSE06-D3(BJ)": 0.97}, "band_edges_from_the_vacuum_eV": {"r²SCAN+rVV10": {"highest_filled": -5.35, "lowest_empty": -4.76}, "HSE06-D3(BJ)": {"highest_filled": -5.51, "lowest_empty": -4.54}}, "dipole_e_Å": -0.33}, {"state": "the arriving gas", "is": "a molecule of BH₃", "lengths_Å": {"B145–H146": 1.19}, "stiff_vibrations_per_cm": [2560, 2691, 2692], "bonded_neighbours_Å": {"B145": "H147 1.19, H148 1.19, H146 1.19", "H146": "B145 1.19"}, "loewdin_charges_e": {"B145": 0.02, "H146": 0.06, "mean of all atoms": 0.05}, "homo_lumo_gap_eV": {"r²SCAN+rVV10": 6.27, "HSE06-D3(BJ)": 7.17}}, {"state": "the path's start", "is": "a minimum", "energy_eV": -2.19, "lengths_Å": {"B145–Si11": 2.03, "H146–Si12": 1.61, "B145–H146": 1.43}, "stiff_vibrations_per_cm": [1716, 2531, 2627], "bonded_neighbours_Å": {"Si11": "B145 2.03, Si27 2.34, Si12 2.36, Ge23 2.38", "Si12": "H146 1.61, B145 2.29, Si28 2.35, Si24 2.35, Si11 2.36", "B145": "H147 1.20, H148 1.20, H146 1.43, Si11 2.03, Si12 2.29", "H146": "B145 1.43, Si12 1.61"}, "loewdin_charges_e": {"Si11": 0.19, "Si12": 0.29, "B145": -0.47, "H146": 0.09, "mean of all atoms": 0.04}, "gap_eV": {"r²SCAN+rVV10": 0.64, "HSE06-D3(BJ)": 1.02}, "dipole_e_Å": -0.37, "other_bonds_since_the_reactants": "Si12–B145 formed"}, {"state": "the saddle", "is": "a saddle", "energy_eV": -2.13, "lengths_Å": {"B145–Si11": 1.97, "H146–Si12": 1.53, "B145–H146": 1.91}, "angles_deg": {"H146–B145–Si11": 103, "B145–H146–Si12": 91}, "imaginary_wavenumber_per_cm": 290, "stiff_vibrations_per_cm": [2012, 2560, 2659], "bonded_neighbours_Å": {"Si11": "B145 1.97, Si27 2.34, Si12 2.42, Ge23 2.39", "Si12": "H146 1.53, Si28 2.35, Si24 2.36, Si11 2.42, B145 2.47", "B145": "H147 1.19, H148 1.19, Si11 1.97, Si12 2.47", "H146": "Si12 1.53"}, "loewdin_charges_e": {"Si11": 0.22, "Si12": 0.21, "B145": -0.34, "H146": 0.03, "mean of all atoms": 0.04}, "gap_eV": {"r²SCAN+rVV10": 0.65, "HSE06-D3(BJ)": 1.03}, "dipole_e_Å": -0.35}, {"state": "the path's end", "is": "a minimum", "energy_eV": -2.16, "lengths_Å": {"B145–Si11": 1.94, "H146–Si12": 1.5, "B145–H146": 2.58}, "stiff_vibrations_per_cm": [2132, 2568, 2664], "bonded_neighbours_Å": {"Si11": "B145 1.94, Si27 2.35, Si12 2.46, Ge23 2.39", "Si12": "H146 1.50, Si28 2.36, Si24 2.36, Si11 2.46", "B145": "H147 1.19, H148 1.19, Si11 1.94", "H146": "Si12 1.50"}, "loewdin_charges_e": {"Si11": 0.24, "Si12": 0.19, "B145": -0.26, "H146": -0.02, "mean of all atoms": 0.04}, "gap_eV": {"r²SCAN+rVV10": 0.65, "HSE06-D3(BJ)": 1.03}, "dipole_e_Å": -0.33}]}, "structures": {"about": "Positions in Å of the reacting groups and the atoms that hold them, with the vacuum along +z. The slab is periodic in its plane, so two bonded atoms may be printed a cell apart. The minima and saddles are r²SCAN+rVV10's.", "the path's start": "Si11 8.42 7.72 15.03; Si12 10.76 7.69 14.76; Ge23 7.77 5.78 13.80; Si24 11.41 5.65 13.80; Si27 7.81 9.60 13.77; Si28 11.41 9.73 13.80; B145 9.55 7.71 16.70; H146 10.94 7.70 16.35; H147 9.55 6.67 17.29; H148 9.56 8.75 17.29", "the saddle": "Si11 8.43 7.72 15.02; Si12 10.84 7.69 14.87; Ge23 7.78 5.78 13.80; Si24 11.41 5.67 13.80; Si27 7.81 9.60 13.76; Si28 11.41 9.71 13.80; B145 9.29 7.71 16.79; H146 11.14 7.70 16.37; H147 9.43 6.67 17.35; H148 9.45 8.75 17.35", "the path's end": "Si11 8.43 7.72 15.03; Si12 10.89 7.69 14.96; Ge23 7.78 5.78 13.79; Si24 11.40 5.70 13.80; Si27 7.81 9.60 13.76; Si28 11.41 9.68 13.79; B145 8.91 7.72 16.91; H146 11.43 7.70 16.35; H147 9.10 6.68 17.46; H148 9.12 8.75 17.46"}, "notes_on_the_results": {"doubts": ["The program warned of the lowest product in HSE06-D3(BJ) (dispersion reference change)."]}, "run_times": ["relaxations with the learned potential PET-MAD and D3(BJ) (144 atoms): 29 s on 8 vCPUs (Intel Xeon).", "r²SCAN+rVV10 relaxation in our DFT code, with the learned potential PET-MAD choosing the steps, 12 runs (144 to 148 atoms): 48 to 230 s each on 16 vCPUs (AMD EPYC, Intel Xeon).", "r²SCAN+rVV10 single point in our DFT code, with a search for lower electronic states, 15 runs (144 to 148 atoms): 122 to 627 s each on 16 vCPUs (AMD EPYC, AMD EPYC 9755, Intel Xeon).", "search for the step's paths with the learned potential PET-MAD and D3(BJ), 2 runs (148 to 162 atoms): 1,056 to 1,904 s each on 16 vCPUs (Intel Xeon).", "r²SCAN+rVV10 relaxation of a molecule in our DFT code, with the learned potential PET-MAD choosing the steps (4 atoms): 18 s on 8 vCPUs (AMD EPYC).", "r²SCAN+rVV10 single point of a molecule in our DFT code, with a search for lower electronic states (4 atoms): 20 s on 8 vCPUs (AMD EPYC).", "r²SCAN+rVV10 search for saddles and their ends in our DFT code, with the learned potential PET-MAD choosing the steps (148 atoms): 956 s on 16 vCPUs (AMD EPYC).", "search for the lowest product with the learned potential PET-MAD and D3(BJ) (148 atoms): 424 s on 16 vCPUs (Intel Xeon).", "rev-vdW-DF2 single point in our DFT code, with a search for lower electronic states, 2 runs (144 to 148 atoms): 57 to 287 s each on 16 vCPUs (AMD EPYC, Intel Xeon Platinum 8259CL).", "RPBE single point in our DFT code, with a search for lower electronic states, 2 runs (144 to 148 atoms): 42 to 49 s each on 16 vCPUs (AMD EPYC).", "HSE06-D3(BJ) single point in our DFT code, with a search for lower electronic states (148 atoms): 30 s on one H100.", "rev-vdW-DF2 single point of a molecule in our DFT code, with a search for lower electronic states (4 atoms): 9 s on 8 vCPUs (AMD EPYC).", "RPBE single point of a molecule in our DFT code, with a search for lower electronic states (4 atoms): 6 s on 8 vCPUs (AMD EPYC).", "HSE06-D3(BJ) single point of a molecule in our DFT code, with a search for lower electronic states (4 atoms): 12 s on 8 vCPUs (AMD EPYC).", "HSE06-D3(BJ) single point in our DFT code, with a search for lower electronic states (144 atoms): 24 s on one H200.", "rev-vdW-DF2 single points on 3 structures in our DFT code, with a search for lower electronic states (148 atoms): 301 s on 16 vCPUs (AMD EPYC).", "RPBE single points on 3 structures in our DFT code, with a search for lower electronic states (148 atoms): 175 s on 16 vCPUs (AMD EPYC).", "HSE06-D3(BJ) single points on 3 structures in our DFT code, with a search for lower electronic states (148 atoms): 60 s on one H200.", "r²SCAN+rVV10 force constants by finite differences in our DFT code, 4 runs (144 to 148 atoms): 420 to 729 s each on 16 vCPUs (AMD EPYC).", "r²SCAN+rVV10 force constants by finite differences in our DFT code (4 atoms): 39 s on 8 vCPUs (AMD EPYC)."]}